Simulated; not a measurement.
{"formula": "Li2C2O4", "space_group": "P2_1/c", "property": "dielectric response", "method": {"name": "r²SCAN perturbation theory, at 0 K", "program": "dft", "known_error": "In our tests against measurements, in r²SCAN, electronic permittivities of main-group and closed-shell compounds were typically 4% too high (65 crystals), and static ones under 20 were 4% off (85, mostly measured at room temperature)."}, "notes": ["The indices and the reflectance, at normal incidence, hold well below the gap and above the vibrations, and the polarisability is by Clausius and Mossotti's relation. A single permittivity is a mean over directions, and the single index and the reflectance follow from the mean electronic permittivity. The principal indices are listed lowest first, and the birefringence is their spread.", "Tensors have x along a and y in the plane of a and b, and a Born tensor is that of the atom at its site's listed position, with a row for each direction of the field. An element's sites are numbered in the structure's order.", "The listed frequencies are harmonic, at Γ and transverse, with each degenerate set given once. Stability away from Γ wasn't calculated.", "The remaining notes are on the crystal's structure and ground state.", "The gap in r²SCAN is typically 20 to 30% too narrow, by our tests."], "values": {"static_permittivity": 8.84, "electronic_permittivity": 2.52, "ionic_permittivity": 6.31, "refractive_index": 1.59, "principal_refractive_indices": [1.504, 1.559, 1.697], "birefringence": 0.194, "reflectance_below_the_gap": 0.052, "electronic_polarisability_Å3_per_formula_unit": 6.19, "static_permittivity_tensor": [[13.2, 0, 2.38], [0, 6.6, 0], [2.38, 0, 6.73]], "electronic_permittivity_tensor": [[2.33, 0, 0.19], [0, 2.43, 0], [0.19, 0, 2.81]], "born_charges_e": [{"site": "Li", "mean": 1.16, "tensor": [[1.02, 0.04, 0.1], [0.02, 1.11, -0.01], [0.07, -0.05, 1.35]]}, {"site": "C", "mean": 1.5, "tensor": [[0.96, -0.32, 0.58], [-0.31, 1.16, 0.11], [0.58, 0.14, 2.37]]}, {"site": "O1", "mean": -1.33, "tensor": [[-1.1, 0.35, -0.41], [0.24, -1.12, 0.23], [-0.57, 0.46, -1.77]]}, {"site": "O2", "mean": -1.32, "tensor": [[-0.87, 0.04, -0.27], [0.12, -1.14, -0.32], [-0.07, -0.59, -1.95]]}], "infrared_active_frequencies_cm-1": [70, 109, 180, 200, 223, 239, 251, 353, 366, 405, 430, 438, 495, 499, 505, 768, 781, 1344, 1360, 1654, 1776], "permittivity_that_each_adds": [2.72, 0.57, 0.04, 0.29, 0.02, 0.01, 0.83, 0.03, 0.63, 0.04, 0.29, 0.35, 0.03, 0.03, 0.16, 0.04, 0.01, 0.05, 0.01, 0.15, 0.0], "other_optical_frequencies_cm-1": [87, 106, 139, 142, 165, 199, 233, 249, 355, 398, 452, 510, 512, 525, 616, 627, 870, 870, 911, 911, 1477, 1479, 1622, 1659], "highest_polar_longitudinal_frequency_cm-1": 1785}, "structure": {"cell": {"a": 3.327, "b": 5.145, "c": 9.304, "beta": 104.84}, "sites": [["Li", "4e", 0.1396, 0.0226, 0.2097], ["C", "4e", 0.4037, 0.1343, 0.5096], ["O", "4e", 0.1514, 0.2252, 0.3976], ["O", "4e", 0.5126, 0.2354, 0.6368]], "relaxed_in": "r²SCAN", "starting_structure": "a calculated one from the Materials Project"}, "ground_state": {"method": "r²SCAN", "program": "dft", "energy_above_hull_meV_per_atom": 59, "magnetic_order": "none"}, "notes_on_the_results": {"notes": ["Of the 6.31 that the ions add to the mean permittivity, 2.72 comes from the vibration at 70 cm⁻¹ (kinetic energy 61% O, 22% C and 17% Li), 0.83 from that at 251 cm⁻¹ (72% Li, 18% O and 10% C) and 0.63 from that at 366 cm⁻¹ (57% O and 43% Li). The polar vibrations' mean frequency, weighted by what each adds and taken over inverse squares, is 99 cm⁻¹.", "The lowest optical vibration's kinetic energy is 61% O, 22% C and 17% Li, and the highest one's 67% C and 32% O.", "The structure's symmetry forbids piezoelectricity."]}, "run_times": {"this_property": ["r²SCAN DFPT Γ-point phonons, permittivity and Born charges with their ground state (16 atoms, 60 k-points, further k-points of its own for the field's response): 5 s on one H100 GPU."]}}